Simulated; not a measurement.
{"film": "amorphous Ga₂O₃", "defect": "an oxygen vacancy", "method": "Plane-wave PAW DFT in VASP 6.6.1, with the potentials In_d, Ga_d_GW, Zn, O and H, at 450 eV, in a periodic amorphous cell of about 72 metal atoms, made self-consistent at the one k-point (¼, ¼, ¼). Each run begins with a rough one in PBEsol, which in a charged cell gives a BRMIX warning, as it starts from neutral atoms. Every run is a single point at a structure that r²SCAN relaxed in our DFT code, in a cell that a learned potential had quenched. A defect's structure is a minimum from a search about one site. It needn't be the lowest there, nor its charge the stable one. The cell has one defect for about 100 O, and a uniform background cancels any charge. Its O are matched to the perfect film's by the least movement, which also names any vacant site, and a distance from the defect is from the nearest of that site and its H. The O K edge is the absorption of X-rays by one O's 1s electron, in the dipole approximation, as the mean of three polarisations. The cell is made self-consistent, without spin, with a whole 1s electron or half of one taken from that O and from the cell, in the meta-GGA r²SCAN or LAK. With that density held, the empty levels are found at four special k-points. A line's energy is its level, plus the cost in total energy of the whole hole in the same functional, plus one constant for each method, which puts crystalline ZnO's highest peak at 537.6 eV, the median of seven published spectra, which span 1.1 eV. Lines are Gaussians, 1 eV wide at half height, and there are no vibrations or excitations of a second electron. Everything is for 528 to 548 eV. The edge is where the cross-section first reaches 0.25 Mb, the mean energy is weighted by it, and a peak is a maximum that stands out by 3% of the highest. An initial-state shift is the depth of r²SCAN's 1s level with no hole, less the mean in the perfect cell. For that, the levels of the half of the atoms that lie furthest from the defect are aligned with the perfect cell's. The O is the hydroxyl's, or at a vacancy the one within 4 Å whose level the vacancy changes most, up or down. It's compared with the O at the same site of the perfect film. A film's spectrum would be the mean over all its O. In, Ga and Zn count as bonded to O within 2.65, 2.35 and 2.5 Å, and to H within 2.45, 2.2 and 2.25, and H to O within 1.3.", "film's_making": "The film is modelled by 8 cubic, periodic and stoichiometric cells of 180 atoms, with no surface and no hydrogen of their own. A learned potential cooled each from a melt, at 10 K/ps from 1,900 to 700 K, at no pressure. r²SCAN relaxed the cells to zero pressure, though a cube keeps a shear stress of about 1 GPa, and aged them: it put a vacancy (neutral, and +2) or a proton at each O, or a hydride beside each metal atom, relaxed, undid that and relaxed again, and kept any form that was over 0.04 eV lower with no O–O or metal–metal bond. A wider search can still find lower ones. A sputtered or ALD film isn't made so, and its structure may differ.", "known_errors": "At three sites in r²SCAN with a whole hole, a 3×3×3 mesh in place of the four k-points changed the cross-section by 1% on average, and moved the edge and peaks by at most 0.1 eV, though a faint peak can come or go. No larger cell was tried, and no second code has repeated a spectrum.", "lab_check": "Six measured peaks of crystalline β-Ga₂O₃, In₂O₃ and Mg(OH)₂ were compared with our nearest ones. On the scale that we had fixed beforehand, from the highest peaks of ZnO and MgO, r²SCAN's with a whole hole were 1.0 eV off on average, or 30% of the peaks' spacing, which misses our bar of 15%. That matched different peaks of MgO, so after seeing the spectra we set the scale here on ZnO alone. On it the miss is 0.5 eV (15%) with a whole hole in either functional, which is no fresh test. Half a hole does as well on the oxides, but gives no separate first peak in the hydroxide. The heights weren't checked, and we found no measured spectrum of a film like these or of a defect.", "series": "O K edges: oxygen vacancies in amorphous Ga₂O₃", "cell": {"name": "cell 3, site 144", "atoms_with_no_defect": "Ga72 O108", "side_Å": 12.74, "film's_density_g/cm³": 5.26}, "charge": "0", "metals_about_the_vacant_site_in_the_perfect_film": "Ga3", "atoms_within_4_Å_of_the_defect_or_described_below,_by_their_numbers_in_this_cell,_xyz_in_Å": "the vacant site: 0.00 0.00 0.00; Ga 41: 1.11 -1.02 0.69; Ga 58: -0.79 0.18 1.68; O 127: 2.08 -1.29 -0.88; O 150: 2.31 0.02 1.74; O 159: -2.97 -0.43 -0.52; Ga 25: -2.40 0.64 -1.81; O 126: -0.90 0.89 -2.89; O 123: 2.25 1.09 -1.96; O 103: 0.77 -2.84 1.23; Ga 18: 0.91 0.48 -3.04; O 153: 0.06 -0.79 3.14; O 89: -1.47 -2.82 -0.64; O 87: 0.00 1.60 2.83; O 97: -2.64 0.46 2.02; O 155: 2.16 2.50 0.76; O 113: -0.80 3.16 0.93; O 88: 0.80 -1.36 -3.28; Ga 67: 2.35 2.67 -1.01; O 72: -2.92 2.18 -0.91; Ga 16: 1.54 0.45 3.45; Ga 56: 3.64 -0.17 -1.24; O 149: 0.74 3.40 -1.66; Ga 29: 1.80 -2.61 -2.23; Ga 10: -3.57 1.42 0.71; Ga 62: -3.22 -2.21 -0.26; Ga 20: -0.88 3.77 -0.79; Ga 44: -0.88 -3.78 0.83; Ga 60: 0.93 3.27 2.06", "about_this_form": ["The film doesn't go back once this defect is undone, so its changes include a lasting rearrangement."], "O": "atom 153", "is": "the most changed O within 4 Å", "neighbours_(and_how_many_O_each_metal_has)": "Ga at 1.77 Å (4 O), Ga at 1.94 Å (3 O), Ga at 1.95 Å (6 O)", "from_the_defect_Å": 3.23, "in_the_perfect_film": "Ga at 1.83 Å (4 O), Ga at 1.99 Å (5 O), Ga at 2.09 Å (5 O), Ga at 2.09 Å (5 O)", "moved_from_there_Å": 0.6, "initial-state_shift_in_r²SCAN_eV": -0.77, "of_which_the_change_from_the_perfect_film_eV": -0.75, "absorption_in_the_perfect_film": {"cross-section_in_Mb_at_every_0.5_eV_from_528_eV": {"r²SCAN, whole hole": "0.00 0.00 0.00 0.00 0.00 0.00 0.00 0.00 0.02 0.08 0.21 0.44 0.83 1.20 1.26 1.00 0.73 0.63 0.70 0.86 0.97 0.96 0.90 0.83 0.76 0.71 0.70 0.65 0.57 0.57 0.58 0.54 0.47 0.37 0.32 0.30 0.28 0.28 0.27 0.26 0.26", "r²SCAN, half a hole": "0.00 0.00 0.00 0.00 0.00 0.00 0.00 0.01 0.04 0.09 0.16 0.32 0.61 1.00 1.24 1.08 0.77 0.64 0.72 0.93 1.05 1.08 1.08 1.05 0.97 0.94 0.93 0.83 0.78 0.78 0.78 0.75 0.61 0.48 0.42 0.38 0.37 0.36 0.33 0.31 0.31", "LAK, whole hole": "0.00 0.00 0.00 0.00 0.00 0.00 0.00 0.00 0.03 0.10 0.23 0.45 0.82 1.15 1.19 0.97 0.72 0.63 0.68 0.81 0.90 0.90 0.87 0.80 0.73 0.67 0.66 0.62 0.56 0.57 0.57 0.53 0.48 0.37 0.31 0.28 0.27 0.27 0.27 0.26 0.25"}, "peaks_in_eV_(and_Mb)": {"r²SCAN, whole hole": "534.8 (1.28), 538.1 (0.97)", "r²SCAN, half a hole": "535.0 (1.24), 538.5 (1.08)", "LAK, whole hole": "534.8 (1.21), 538.2 (0.91)"}, "edge_eV": {"r²SCAN, whole hole": 533.12, "r²SCAN, half a hole": 533.32, "LAK, whole hole": 533.07}, "mean_energy_eV": {"r²SCAN, whole hole": 539.06, "r²SCAN, half a hole": 539.58, "LAK, whole hole": 539.07}}, "absorption_with_the_defect": {"cross-section_in_Mb_at_every_0.5_eV_from_528_eV": {"r²SCAN, whole hole": "0.00 0.00 0.00 0.00 0.00 0.00 0.01 0.04 0.11 0.22 0.34 0.44 0.61 0.77 0.86 0.86 0.76 0.73 0.86 1.08 1.14 1.10 1.00 0.84 0.64 0.51 0.46 0.45 0.45 0.43 0.41 0.41 0.41 0.39 0.38 0.40 0.42 0.39 0.35 0.31 0.30", "r²SCAN, half a hole": "0.00 0.00 0.00 0.00 0.00 0.02 0.04 0.08 0.15 0.22 0.27 0.40 0.54 0.66 0.74 0.73 0.69 0.74 0.92 1.09 1.18 1.26 1.26 1.15 0.94 0.77 0.69 0.65 0.61 0.56 0.53 0.53 0.50 0.46 0.47 0.51 0.50 0.45 0.40 0.37 0.34", "LAK, whole hole": "0.00 0.00 0.00 0.00 0.00 0.00 0.02 0.05 0.12 0.24 0.34 0.43 0.58 0.73 0.82 0.83 0.74 0.73 0.86 1.04 1.07 1.03 0.95 0.81 0.62 0.50 0.45 0.44 0.43 0.43 0.42 0.41 0.41 0.39 0.37 0.39 0.41 0.38 0.33 0.30 0.29"}, "peaks_in_eV_(and_Mb)": {"r²SCAN, whole hole": "535.3 (0.88), 537.9 (1.14), 545.9 (0.42)", "r²SCAN, half a hole": "535.2 (0.75), 538.7 (1.27), 545.6 (0.51)", "LAK, whole hole": "535.3 (0.84), 537.8 (1.08), 545.9 (0.41)"}, "edge_eV": {"r²SCAN, whole hole": 532.61, "r²SCAN, half a hole": 532.83, "LAK, whole hole": 532.54}, "mean_energy_eV": {"r²SCAN, whole hole": 539.15, "r²SCAN, half a hole": 539.57, "LAK, whole hole": 539.15}}, "change_from_the_perfect_film_eV": {"edge": {"r²SCAN, whole hole": -0.51, "r²SCAN, half a hole": -0.49, "LAK, whole hole": -0.54}, "mean energy": {"r²SCAN, whole hole": 0.09, "r²SCAN, half a hole": 0.0, "LAK, whole hole": 0.08}}, "run_times": ["r²SCAN ground state, with core levels and field gradients, in VASP, 2 runs (179 to 180 atoms): 475 to 720 s each on 16 vCPUs (AMD EPYC, Intel Xeon).", "r²SCAN single point with a core hole, and its absorption at that density, in VASP, 2 runs (179 to 180 atoms): 1,756 to 1,889 s each on 16 vCPUs (AMD EPYC, Intel Xeon).", "r²SCAN single point with half a core hole, and its absorption at that density, in VASP, 2 runs (179 to 180 atoms): 1,325 to 2,454 s each on 16 vCPUs (AMD EPYC).", "LAK single point with a core hole, and its absorption at that density, in VASP, 2 runs (179 to 180 atoms): 1,553 to 1,837 s each on 16 vCPUs (AMD EPYC, Intel Xeon).", "LAK ground state, with core levels and field gradients, in VASP, 2 runs (179 to 180 atoms): 454 to 823 s each on 16 vCPUs (Intel Xeon)."]}